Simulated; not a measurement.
{"pair": "Mg–In", "atomic_numbers": [12, 49], "series": ["Short-range repulsion between Mg and another atom", "Short-range repulsion between In and another atom"], "about": "The energy of two neutral atoms as they're pushed together, over that of the separate atoms in the same method. It sets how an ion scatters and slows in plasma etching, sputtering and implantation. Each value is that of the lowest electronic state found with the nuclei at rest. A real collision can be too fast to stay in that state, and can eject electrons, and in a solid the neighbours change the last few eV.", "method": "All-electron calculations in PySCF, spin-unrestricted, with scalar relativity (spin-free X2C), Gaussian nuclei, density fitting and no spin–orbit coupling. The basis is Dyall's uncontracted all-electron triple-zeta one, to which we added even-tempered diffuse functions, and d and f functions in its gaps. It has no counterpoise correction. Of the functionals, r²SCAN is the main one, and only ωB97M-V has a term for dispersion.", "search": "At each distance r²SCAN searched the spins and the numbers of filled σ, π, δ and φ orbitals, in the like double-zeta basis, with real orbitals and the symmetry C2v. It moved one electron at a time, tried the neighbouring distances' configurations and orbitals, and tried opposite spins on the two atoms. The other methods ranked up to twelve of its configurations within 2 eV of its lowest, in that basis. Its own lowest few and each of theirs were then run in the triple-zeta basis, where each method gives its lowest. They all start from r²SCAN's orbitals, so they can miss a state that it puts higher or lacks, as where Hartree–Fock would part the two spins further, or slide into another of the same symmetry. No solution's stability was tested, so one may be a saddle point, and too high. For each free atom, up to eight within 2 eV were run in every method. A d-block atom was also run from every high-spin filling of its s and d orbitals, and of their hybrids. Under about 100 eV, Hartree–Fock then made a like search of its own for the pair, and gives the lower of its two results. MP2 and CCSD(T) weren't run on that search's states.", "correlated_methods": "CCSD(T) is unrestricted MP2 in the triple-zeta basis, plus the difference between CCSD(T) and MP2 in the double-zeta one, without its highest empty orbitals. For the pair it's the lowest over the configurations that are lowest in r²SCAN, ωB97M-V or MP2. A run with an amplitude over 0.6 has broken down, and isn't counted, for the pair or for an atom. CCSD(T) also needs the same Hartree–Fock determinant in both bases. So under 100 eV it isn't given where a jump in the difference between their MP2 correlation energies suggests otherwise, as at about 0.2% of points. MP2 and CCSD(T) correlate the outer 31 of the 61 electrons, and are given only at distances where a gap still lies between those and the rest. In MP2 tests of four heavy pairs that freeze shallow shells, that raised the repulsion by up to 4% at 20 to 110 eV, and by up to 16% at a few eV.", "formulas": "ZBL, Kr–C and Molière aren't calculations of this pair. They're the general screened Coulomb formulas that simulators of sputtering and implantation use, with the last two on Firsov's screening length, as in SDTrimSP's manual (Mutzke et al., report IPP 2019-02).", "numerical_checks": "A sample of 89 pairs was searched again, about twice as widely. Atoms with open d shells are the hardest to search, and there is one such atom in 39 of those pairs, and two in 14. Of the sample's 1845 distances, the second search was over 0.05 eV lower at 5 (at worst by 0.08 eV, for Mg–La at 2.2 Å, or 4% of its energy of 2.11 eV), and the first at 4 (at worst by 0.12 eV, for Br–Zr at 2 Å, or 7.1% of its energy of -1.67 eV). At 24 test geometries of 12 pairs, a much finer grid, exact integrals on the same density, and dropping fewer nearly dependent functions each moved r²SCAN's repulsion by at most 0.004 eV, and at most 0.7%.", "lab_check": "This sort of pair hasn't been checked against measurements, which we have only for pairs of noble gases. Pairs of noble gases missed our check against 26 curves of 14 pairs, which were fitted to the scattering of fast beams between 1954 and 1974, and mostly come from one review (Leonas, Sov. Phys. Usp. 15, 266 (1973)). At the middles of those curves, from 0.4 to 78 eV, r²SCAN's closest approach is off by a mean 5.4% (the mark was 5%, the signed mean is +3.7% and the worst 13%), CCSD(T)'s by 5.4% and the ZBL formula's by 9.7%. In its changes between pairs, of a mean 0.61 Å, r²SCAN is off by 21% (the mark was a third), with the right sign in 219 of the 222 over 0.1 Å.", "free_atoms_in_r²SCAN": {"Mg": {"spin": 0, "highest_filled_level_eV": -4.82}, "In": {"spin": 1, "highest_filled_level_eV": -3.06}}, "energies_eV": [{"distance_Å": 0.2, "r²SCAN": 10554.0, "LDA": 10536.3, "PBE0": 10550.8, "ωB97M-V": 10555.2, "Hartree–Fock": 10565.0, "MP2": 10559.8, "CCSD(T)": 10560.5, "ZBL": 10551.1, "Kr–C": 10328.4, "Molière": 10037.1}, {"distance_Å": 0.25, "r²SCAN": 6489.4, "LDA": 6474.5, "PBE0": 6487.0, "ωB97M-V": 6490.5, "Hartree–Fock": 6498.3, "MP2": 6492.9, "CCSD(T)": 6493.6, "ZBL": 6512.5, "Kr–C": 6423.2, "Molière": 6381.6}, {"distance_Å": 0.3, "r²SCAN": 4290.1, "LDA": 4276.8, "PBE0": 4288.1, "ωB97M-V": 4291.1, "Hartree–Fock": 4298.3, "MP2": 4292.4, "CCSD(T)": 4293.3, "ZBL": 4254.2, "Kr–C": 4227.4, "Molière": 4333.5}, {"distance_Å": 0.35, "r²SCAN": 2994.0, "LDA": 2982.3, "PBE0": 2992.4, "ωB97M-V": 2995.1, "Hartree–Fock": 3002.5, "MP2": 2996.6, "CCSD(T)": 2997.3, "ZBL": 2898.4, "Kr–C": 2896.1, "Molière": 3080.4}, {"distance_Å": 0.4, "r²SCAN": 2133.6, "LDA": 2123.9, "PBE0": 2132.3, "ωB97M-V": 2134.6, "Hartree–Fock": 2140.3, "MP2": 2135.5, "CCSD(T)": 2136.0, "ZBL": 2040.6, "Kr–C": 2045.4, "Molière": 2262.1}, {"distance_Å": 0.45, "r²SCAN": 1535.1, "LDA": 1527.2, "PBE0": 1534.1, "ωB97M-V": 1535.9, "Hartree–Fock": 1540.2, "MP2": 1536.1, "CCSD(T)": 1536.5, "ZBL": 1475.3, "Kr–C": 1480.3, "Molière": 1700.9}, {"distance_Å": 0.5, "r²SCAN": 1126.1, "LDA": 1119.4, "PBE0": 1125.3, "ωB97M-V": 1126.9, "Hartree–Fock": 1130.6, "MP2": 1126.8, "CCSD(T)": 1127.2, "ZBL": 1090.1, "Kr–C": 1093.1, "Molière": 1301.5}, {"distance_Å": 0.6, "r²SCAN": 644.9, "LDA": 639.7, "PBE0": 644.4, "ωB97M-V": 645.6, "Hartree–Fock": 648.8, "MP2": 645.4, "CCSD(T)": 645.8, "ZBL": 626.5, "Kr–C": 625.8, "Molière": 790.9}, {"distance_Å": 0.7, "r²SCAN": 396.9, "LDA": 392.6, "PBE0": 396.5, "ωB97M-V": 397.6, "Hartree–Fock": 400.3, "MP2": 397.4, "CCSD(T)": 397.6, "ZBL": 379.3, "Kr–C": 377.1, "Molière": 497.1}, {"distance_Å": 0.8, "r²SCAN": 256.7, "LDA": 253.0, "PBE0": 256.5, "ωB97M-V": 257.4, "Hartree–Fock": 260.1, "MP2": 257.3, "CCSD(T)": 257.6, "ZBL": 238.7, "Kr–C": 236.2, "Molière": 319.7}, {"distance_Å": 0.9, "r²SCAN": 164.0, "LDA": 161.2, "PBE0": 164.0, "ωB97M-V": 164.9, "Hartree–Fock": 166.9, "MP2": 164.2, "CCSD(T)": 164.7, "ZBL": 154.7, "Kr–C": 152.4, "Molière": 209.1}, {"distance_Å": 1.0, "r²SCAN": 103.4, "LDA": 101.4, "PBE0": 103.5, "ωB97M-V": 104.3, "Hartree–Fock": 105.4, "MP2": 103.4, "CCSD(T)": 103.9, "ZBL": 102.8, "Kr–C": 100.6, "Molière": 138.5}, {"distance_Å": 1.1, "r²SCAN": 66.22, "LDA": 64.89, "PBE0": 66.52, "ωB97M-V": 67.12, "Hartree–Fock": 67.75, "MP2": 66.18, "CCSD(T)": 66.66, "ZBL": 69.66, "Kr–C": 67.59, "Molière": 92.67}, {"distance_Å": 1.2, "r²SCAN": 43.5, "LDA": 42.55, "PBE0": 43.87, "ωB97M-V": 44.39, "Hartree–Fock": 44.78, "MP2": 43.49, "CCSD(T)": 43.94, "ZBL": 48.07, "Kr–C": 46.04, "Molière": 62.53}, {"distance_Å": 1.3, "r²SCAN": 29.34, "LDA": 28.65, "PBE0": 29.76, "ωB97M-V": 30.22, "Hartree–Fock": 30.5, "MP2": 29.37, "CCSD(T)": 29.82, "ZBL": 33.71, "Kr–C": 31.71, "Molière": 42.49}, {"distance_Å": 1.4, "r²SCAN": 20.26, "LDA": 19.75, "PBE0": 20.7, "ωB97M-V": 21.13, "Hartree–Fock": 21.36, "MP2": 20.33, "CCSD(T)": 20.75, "ZBL": 23.99, "Kr–C": 22.03, "Molière": 29.04}, {"distance_Å": 1.5, "r²SCAN": 14.25, "LDA": 13.85, "PBE0": 14.68, "ωB97M-V": 15.09, "Hartree–Fock": 15.3, "MP2": 14.35, "CCSD(T)": 14.76, "ZBL": 17.3, "Kr–C": 15.41, "Molière": 19.95}, {"distance_Å": 1.6, "r²SCAN": 10.13, "LDA": 9.826, "PBE0": 10.56, "ωB97M-V": 10.97, "Hartree–Fock": 11.14, "MP2": 10.28, "CCSD(T)": 10.67, "ZBL": 12.64, "Kr–C": 10.84, "Molière": 13.77}, {"distance_Å": 1.8, "r²SCAN": 5.178, "LDA": 4.906, "PBE0": 5.574, "ωB97M-V": 5.92, "Hartree–Fock": 6.072, "MP2": 5.406, "CCSD(T)": 5.74, "ZBL": 6.97, "Kr–C": 5.442, "Molière": 6.633}, {"distance_Å": 2.0, "r²SCAN": 2.58, "LDA": 2.103, "PBE0": 2.774, "ωB97M-V": 2.996, "Hartree–Fock": 3.397, "MP2": 2.727, "CCSD(T)": 2.852, "ZBL": 3.997, "Kr–C": 2.771, "Molière": 3.235}, {"distance_Å": 2.2, "r²SCAN": 0.964, "LDA": 0.582, "PBE0": 1.135, "ωB97M-V": 1.369, "Hartree–Fock": 1.98, "MP2": 1.138, "CCSD(T)": 1.241, "ZBL": 2.366, "Kr–C": 1.427, "Molière": 1.594}, {"distance_Å": 2.4, "r²SCAN": 0.098, "LDA": -0.206, "PBE0": 0.251, "ωB97M-V": 0.489, "Hartree–Fock": 0.985, "MP2": 0.304, "CCSD(T)": 0.381, "ZBL": 1.437, "Kr–C": 0.741, "Molière": 0.792}, {"distance_Å": 2.6, "r²SCAN": -0.328, "LDA": -0.573, "PBE0": -0.19, "ωB97M-V": 0.041, "Hartree–Fock": 0.468, "MP2": -0.094, "CCSD(T)": -0.044, "ZBL": 0.891, "Kr–C": 0.388, "Molière": 0.396}, {"distance_Å": 2.8, "r²SCAN": -0.499, "LDA": -0.702, "PBE0": -0.378, "ωB97M-V": -0.165, "Hartree–Fock": 0.222, "MP2": -0.245, "CCSD(T)": -0.223, "ZBL": 0.561, "Kr–C": 0.204, "Molière": 0.199}], "closest_approach": {"about": "The turning point of a head-on collision with that energy in the centre-of-mass frame, by interpolating each method's energies.", "values": [{"energy_eV": 1, "distance_Å": {"r²SCAN": 2.194, "LDA": 2.131, "PBE0": 2.224, "ωB97M-V": 2.269, "Hartree–Fock": 2.396, "MP2": 2.225, "CCSD(T)": 2.244, "ZBL": 2.551, "Kr–C": 2.308, "Molière": 2.333}, "formulas'_errors_in_%_of_r²SCAN's_distance": {"ZBL": 16.3, "Kr–C": 5.2, "Molière": 6.3}, "of_the_methods_but_Hartree–Fock": {"spread_in_%_of_r²SCAN's_distance": 6.3, "against_ZBL": "all stop the atoms closer together"}}, {"energy_eV": 3, "distance_Å": {"r²SCAN": 1.96, "LDA": 1.922, "PBE0": 1.979, "ωB97M-V": 2.0, "Hartree–Fock": 2.046, "MP2": 1.974, "CCSD(T)": 1.986, "ZBL": 2.108, "Kr–C": 1.976, "Molière": 2.021}, "formulas'_errors_in_%_of_r²SCAN's_distance": {"ZBL": 7.5, "Kr–C": 0.8, "Molière": 3.1}, "of_the_methods_but_Hartree–Fock": {"spread_in_%_of_r²SCAN's_distance": 4.0, "against_ZBL": "all stop the atoms closer together"}}, {"energy_eV": 10, "distance_Å": {"r²SCAN": 1.604, "LDA": 1.595, "PBE0": 1.617, "ωB97M-V": 1.63, "Hartree–Fock": 1.635, "MP2": 1.608, "CCSD(T)": 1.621, "ZBL": 1.677, "Kr–C": 1.623, "Molière": 1.687}, "formulas'_errors_in_%_of_r²SCAN's_distance": {"ZBL": 4.6, "Kr–C": 1.2, "Molière": 5.2}, "of_the_methods_but_Hartree–Fock": {"spread_in_%_of_r²SCAN's_distance": 2.2, "against_ZBL": "all stop the atoms closer together"}}, {"energy_eV": 30, "distance_Å": {"r²SCAN": 1.294, "LDA": 1.288, "PBE0": 1.298, "ωB97M-V": 1.302, "Hartree–Fock": 1.304, "MP2": 1.294, "CCSD(T)": 1.298, "ZBL": 1.334, "Kr–C": 1.315, "Molière": 1.391}, "formulas'_errors_in_%_of_r²SCAN's_distance": {"ZBL": 3.1, "Kr–C": 1.6, "Molière": 7.5}, "of_the_methods_but_Hartree–Fock": {"spread_in_%_of_r²SCAN's_distance": 1.1, "against_ZBL": "all stop the atoms closer together"}}, {"energy_eV": 100, "distance_Å": {"r²SCAN": 1.007, "LDA": 1.003, "PBE0": 1.008, "ωB97M-V": 1.009, "Hartree–Fock": 1.012, "MP2": 1.007, "CCSD(T)": 1.008, "ZBL": 1.007, "Kr–C": 1.001, "Molière": 1.081}, "formulas'_errors_in_%_of_r²SCAN's_distance": {"ZBL": 0.0, "Kr–C": -0.6, "Molière": 7.3}, "of_the_methods_but_Hartree–Fock": {"spread_in_%_of_r²SCAN's_distance": 0.6, "against_ZBL": "they disagree on the sign"}}, {"energy_eV": 300, "distance_Å": {"r²SCAN": 0.764, "LDA": 0.761, "PBE0": 0.764, "ωB97M-V": 0.765, "Hartree–Fock": 0.767, "MP2": 0.764, "CCSD(T)": 0.765, "ZBL": 0.75, "Kr–C": 0.748, "Molière": 0.815}, "formulas'_errors_in_%_of_r²SCAN's_distance": {"ZBL": -1.9, "Kr–C": -2.1, "Molière": 6.6}, "of_the_methods_but_Hartree–Fock": {"spread_in_%_of_r²SCAN's_distance": 0.5, "against_ZBL": "all stop the atoms farther apart"}}, {"energy_eV": 1000, "distance_Å": {"r²SCAN": 0.52, "LDA": 0.519, "PBE0": 0.52, "ωB97M-V": 0.52, "Hartree–Fock": 0.521, "MP2": 0.52, "CCSD(T)": 0.52, "ZBL": 0.515, "Kr–C": 0.515, "Molière": 0.552}, "formulas'_errors_in_%_of_r²SCAN's_distance": {"ZBL": -1.0, "Kr–C": -0.9, "Molière": 6.1}, "of_the_methods_but_Hartree–Fock": {"spread_in_%_of_r²SCAN's_distance": 0.2, "against_ZBL": "all stop the atoms farther apart"}}, {"energy_eV": 3000, "distance_Å": {"r²SCAN": 0.3497, "LDA": 0.3491, "PBE0": 0.3496, "ωB97M-V": 0.3498, "Hartree–Fock": 0.3501, "MP2": 0.3498, "CCSD(T)": 0.3499, "ZBL": 0.3453, "Kr–C": 0.3451, "Molière": 0.3541}, "formulas'_errors_in_%_of_r²SCAN's_distance": {"ZBL": -1.3, "Kr–C": -1.3, "Molière": 1.3}, "of_the_methods_but_Hartree–Fock": {"spread_in_%_of_r²SCAN's_distance": 0.2, "against_ZBL": "all stop the atoms farther apart"}}]}, "momentum_transfer_cross_section": {"about": "The classical scattering integral of 1 − cos θ over the impact area, at that energy in the centre-of-mass frame, by our own quadrature. A calculated curve counts only where it's positive, so the pair's attraction is left out. The nuclear stopping is the energy that the moving atom loses to one at rest, integrated over the impact area, and so is that area times half its loss in a head-on collision. It's for the elements' mean masses, and leaves out electronic stopping.", "values": [{"energy_eV": 100, "area_Å²": {"r²SCAN": 3.71, "LDA": 3.68, "PBE0": 3.71, "ωB97M-V": 3.73, "Hartree–Fock": 3.73, "MP2": 3.7, "CCSD(T)": 3.72, "ZBL": 3.79, "Kr–C": 3.75, "Molière": 4.31}, "formulas'_errors_in_%_of_r²SCAN's_area": {"ZBL": 2.3, "Kr–C": 1.0, "Molière": 16.1}, "nuclear_stopping": {"Mg on In": {"energy_in_the_laboratory_eV": 121, "eV_Å²": {"r²SCAN": 130.0, "ZBL": 132.0}}, "In on Mg": {"energy_in_the_laboratory_eV": 572, "eV_Å²": {"r²SCAN": 612.0, "ZBL": 626.0}}}}, {"energy_eV": 300, "area_Å²": {"r²SCAN": 2.25, "LDA": 2.23, "PBE0": 2.24, "ωB97M-V": 2.25, "Hartree–Fock": 2.26, "MP2": 2.25, "CCSD(T)": 2.25, "ZBL": 2.17, "Kr–C": 2.16, "Molière": 2.56}, "formulas'_errors_in_%_of_r²SCAN's_area": {"ZBL": -3.3, "Kr–C": -3.7, "Molière": 13.8}, "nuclear_stopping": {"Mg on In": {"energy_in_the_laboratory_eV": 364, "eV_Å²": {"r²SCAN": 235.0, "ZBL": 228.0}}, "In on Mg": {"energy_in_the_laboratory_eV": 1717, "eV_Å²": {"r²SCAN": 1110.0, "ZBL": 1080.0}}}}, {"energy_eV": 1000, "area_Å²": {"r²SCAN": 1.1, "LDA": 1.1, "PBE0": 1.1, "ωB97M-V": 1.1, "Hartree–Fock": 1.11, "MP2": 1.1, "CCSD(T)": 1.1, "ZBL": 1.07, "Kr–C": 1.07, "Molière": 1.26}, "formulas'_errors_in_%_of_r²SCAN's_area": {"ZBL": -2.6, "Kr–C": -2.6, "Molière": 14.4}, "nuclear_stopping": {"Mg on In": {"energy_in_the_laboratory_eV": 1212, "eV_Å²": {"r²SCAN": 385.0, "ZBL": 375.0}}, "In on Mg": {"energy_in_the_laboratory_eV": 5724, "eV_Å²": {"r²SCAN": 1820.0, "ZBL": 1770.0}}}}, {"energy_eV": 3000, "area_Å²": {"r²SCAN": 0.524, "LDA": 0.522, "PBE0": 0.523, "ωB97M-V": 0.524, "Hartree–Fock": 0.525, "MP2": 0.524, "CCSD(T)": 0.524, "ZBL": 0.508, "Kr–C": 0.509, "Molière": 0.562}, "formulas'_errors_in_%_of_r²SCAN's_area": {"ZBL": -2.9, "Kr–C": -2.7, "Molière": 7.3}, "nuclear_stopping": {"Mg on In": {"energy_in_the_laboratory_eV": 3635, "eV_Å²": {"r²SCAN": 549.0, "ZBL": 533.0}}, "In on Mg": {"energy_in_the_laboratory_eV": 17172, "eV_Å²": {"r²SCAN": 2590.0, "ZBL": 2520.0}}}}]}, "electronic_states": {"about": "In r²SCAN. The screening is the energy as a share of the bare nuclei's repulsion. The spin is the excess of electrons with one spin over those with the other, or 2S. Where S² is well over S(S + 1), the determinant mixes several spin states, and its spin needn't be the true ground state's. Other methods' spins are given where their lowest configuration's differs. A dipole is positive if the second atom's end is. The next configuration's energy is over the lowest's, and is given only where one that was run lies within 1 eV. It has to differ in its numbers of σ, π, δ or φ electrons, or of doubly filled orbitals.", "values": [{"distance_Å": 0.2, "screening": 0.249, "electrons": "24 σ, 28 π, 9 δ", "spin": 1, "S²": 0.75, "highest_filled_level_eV": -2.34, "dipole_D": -1.05, "starts_tried": 7}, {"distance_Å": 0.25, "screening": 0.192, "electrons": "24 σ, 28 π, 9 δ", "spin": 1, "S²": 0.75, "highest_filled_level_eV": -3.05, "dipole_D": -1.91, "starts_tried": 8}, {"distance_Å": 0.3, "screening": 0.152, "electrons": "25 σ, 28 π, 8 δ", "spin": 1, "S²": 0.75, "highest_filled_level_eV": -4.45, "dipole_D": 0.5, "starts_tried": 7}, {"distance_Å": 0.35, "screening": 0.124, "electrons": "25 σ, 28 π, 8 δ", "spin": 1, "S²": 0.75, "highest_filled_level_eV": -6.85, "dipole_D": -0.42, "starts_tried": 7}, {"distance_Å": 0.4, "screening": 0.101, "electrons": "25 σ, 28 π, 8 δ", "spin": 1, "S²": 0.76, "highest_filled_level_eV": -6.89, "dipole_D": 0.04, "starts_tried": 6}, {"distance_Å": 0.45, "screening": 0.0816, "electrons": "25 σ, 28 π, 8 δ", "spin": 1, "S²": 0.76, "highest_filled_level_eV": -6.36, "dipole_D": 0.43, "starts_tried": 6}, {"distance_Å": 0.5, "screening": 0.0665, "electrons": "25 σ, 28 π, 8 δ", "spin": 1, "S²": 0.76, "highest_filled_level_eV": -5.85, "dipole_D": 1.1, "starts_tried": 5}, {"distance_Å": 0.6, "screening": 0.0457, "electrons": "25 σ, 28 π, 8 δ", "spin": 1, "S²": 0.76, "highest_filled_level_eV": -5.57, "dipole_D": 2.04, "starts_tried": 5}, {"distance_Å": 0.7, "screening": 0.0328, "electrons": "25 σ, 28 π, 8 δ", "spin": 1, "S²": 0.76, "highest_filled_level_eV": -5.82, "dipole_D": 1.81, "starts_tried": 7}, {"distance_Å": 0.8, "screening": 0.0243, "electrons": "25 σ, 28 π, 8 δ", "spin": 1, "S²": 0.75, "highest_filled_level_eV": -5.9, "dipole_D": -1.53, "next_configuration_eV": 0.36, "starts_tried": 10}, {"distance_Å": 0.9, "screening": 0.0174, "electrons": "27 σ, 26 π, 8 δ", "spin": 3, "S²": 3.75, "highest_filled_level_eV": -5.22, "dipole_D": -1.1, "next_configuration_eV": 0.35, "starts_tried": 13}, {"distance_Å": 1.0, "screening": 0.0122, "electrons": "27 σ, 26 π, 8 δ", "spin": 3, "S²": 3.75, "highest_filled_level_eV": -5.17, "dipole_D": -0.74, "next_configuration_eV": 0.89, "starts_tried": 13}, {"distance_Å": 1.1, "screening": 0.0086, "electrons": "27 σ, 26 π, 8 δ", "spin": 3, "S²": 3.75, "highest_filled_level_eV": -5.18, "dipole_D": -0.72, "starts_tried": 11}, {"distance_Å": 1.2, "screening": 0.00616, "electrons": "27 σ, 26 π, 8 δ", "spin": 3, "S²": 3.75, "highest_filled_level_eV": -5.22, "dipole_D": -0.8, "starts_tried": 11}, {"distance_Å": 1.3, "screening": 0.00451, "electrons": "27 σ, 26 π, 8 δ", "spin": 3, "S²": 3.75, "highest_filled_level_eV": -5.04, "dipole_D": -0.9, "starts_tried": 12}, {"distance_Å": 1.4, "screening": 0.00335, "electrons": "27 σ, 26 π, 8 δ", "spin": 3, "S²": 3.75, "highest_filled_level_eV": -4.88, "dipole_D": -1.01, "next_configuration_eV": 1.0, "starts_tried": 12}, {"distance_Å": 1.5, "screening": 0.00252, "electrons": "27 σ, 26 π, 8 δ", "spin": 3, "S²": 3.75, "highest_filled_level_eV": -4.74, "dipole_D": -1.13, "next_configuration_eV": 0.84, "starts_tried": 12}, {"distance_Å": 1.6, "screening": 0.00191, "electrons": "27 σ, 26 π, 8 δ", "spin": 3, "S²": 3.75, "highest_filled_level_eV": -4.6, "dipole_D": -1.25, "next_configuration_eV": 0.67, "starts_tried": 12}, {"distance_Å": 1.8, "screening": 0.0011, "electrons": "27 σ, 26 π, 8 δ", "spin": 3, "S²": 3.76, "highest_filled_level_eV": -4.34, "dipole_D": -1.52, "spin_in_other_methods": {"LDA": 1, "ωB97M-V": 1, "CCSD(T)": 1}, "next_configuration_eV": 0.31, "starts_tried": 15}, {"distance_Å": 2.0, "screening": 0.000609, "electrons": "28 σ, 25 π, 8 δ", "spin": 1, "S²": 0.77, "highest_filled_level_eV": -4.16, "dipole_D": -0.8, "spin_in_other_methods": {"Hartree–Fock": 3}, "next_configuration_eV": 0.06, "starts_tried": 14}, {"distance_Å": 2.2, "screening": 0.000251, "electrons": "28 σ, 25 π, 8 δ", "spin": 1, "S²": 0.77, "highest_filled_level_eV": -3.9, "dipole_D": -1.0, "next_configuration_eV": 0.42, "starts_tried": 12}, {"distance_Å": 2.4, "screening": 2.77e-05, "electrons": "28 σ, 25 π, 8 δ", "spin": 1, "S²": 0.77, "highest_filled_level_eV": -3.69, "dipole_D": -1.12, "next_configuration_eV": 0.74, "starts_tried": 12}, {"distance_Å": 2.6, "screening": -0.000101, "electrons": "28 σ, 25 π, 8 δ", "spin": 1, "S²": 0.76, "highest_filled_level_eV": -3.52, "dipole_D": -1.16, "next_configuration_eV": 0.71, "starts_tried": 12}, {"distance_Å": 2.8, "screening": -0.000165, "electrons": "28 σ, 25 π, 8 δ", "spin": 1, "S²": 0.76, "highest_filled_level_eV": -3.38, "dipole_D": -1.15, "next_configuration_eV": 0.5, "starts_tried": 13}]}, "convergence_with_the_basis": [{"distance_Å": 0.35, "r²SCAN_eV": {"double_zeta": 3025.9, "triple_zeta": 2994.0, "quadruple_zeta": 2989.8}, "triple_over_quadruple_in_%": 0.1}, {"distance_Å": 0.8, "r²SCAN_eV": {"double_zeta": 259.5, "triple_zeta": 256.7, "quadruple_zeta": 256.3}, "triple_over_quadruple_in_%": 0.2}, {"distance_Å": 1.3, "r²SCAN_eV": {"double_zeta": 29.63, "triple_zeta": 29.34, "quadruple_zeta": 29.3}, "triple_over_quadruple_in_%": 0.2}, {"distance_Å": 2.0, "r²SCAN_eV": {"double_zeta": 2.61, "triple_zeta": 2.58, "quadruple_zeta": 2.572}, "triple_over_quadruple_in_%": 0.3}], "against_VASP": {"about": "How close VASP's PAW files can come. These are other runs than those above: r²SCAN without spin and with Fermi smearing of 0.3 eV, for the pair and its atoms, so that both codes treat spin and occupations alike. The values are free energies. VASP had its PBE-made files, a cubic box of 11 Å and the stated cutoff. Its error is against PySCF with all electrons, and includes those of its frozen cores, its overlapping spheres, its cutoff and its box, and that of PySCF's basis. The box's reached 3.5% in tests with Cs, at 3 eV. VASP's error is given as a percentage only where the all-electron repulsion is over 3 eV. A null is a run that didn't converge or finish, as VASP's may not where its spheres overlap far.", "values": [{"distance_Å": 0.8, "all_electrons_eV": 257.1, "VASP_eV": {"Mg and In at 400 eV": 45.69, "Mg_pv and In_d at 500 eV": 149.6, "Mg_sv_GW and In_sv_GW at 900 eV": 279.8}, "error_in_%": {"Mg and In at 400 eV": -82.2, "Mg_pv and In_d at 500 eV": -41.8, "Mg_sv_GW and In_sv_GW at 900 eV": 8.8}}, {"distance_Å": 0.9, "all_electrons_eV": 164.4, "VASP_eV": {"Mg and In at 400 eV": 36.81, "Mg_pv and In_d at 500 eV": 89.45, "Mg_sv_GW and In_sv_GW at 900 eV": 164.7}, "error_in_%": {"Mg and In at 400 eV": -77.6, "Mg_pv and In_d at 500 eV": -45.6, "Mg_sv_GW and In_sv_GW at 900 eV": 0.2}}, {"distance_Å": 1.0, "all_electrons_eV": 104.0, "VASP_eV": {"Mg and In at 400 eV": 30.07, "Mg_pv and In_d at 500 eV": 56.84, "Mg_sv_GW and In_sv_GW at 900 eV": 101.7}, "error_in_%": {"Mg and In at 400 eV": -71.1, "Mg_pv and In_d at 500 eV": -45.4, "Mg_sv_GW and In_sv_GW at 900 eV": -2.2}}, {"distance_Å": 1.1, "all_electrons_eV": 66.92, "VASP_eV": {"Mg and In at 400 eV": 24.78, "Mg_pv and In_d at 500 eV": 39.85, "Mg_sv_GW and In_sv_GW at 900 eV": 65.84}, "error_in_%": {"Mg and In at 400 eV": -63.0, "Mg_pv and In_d at 500 eV": -40.5, "Mg_sv_GW and In_sv_GW at 900 eV": -1.6}}, {"distance_Å": 1.2, "all_electrons_eV": 44.19, "VASP_eV": {"Mg and In at 400 eV": 20.47, "Mg_pv and In_d at 500 eV": 30.54, "Mg_sv_GW and In_sv_GW at 900 eV": 44.05}, "error_in_%": {"Mg and In at 400 eV": -53.7, "Mg_pv and In_d at 500 eV": -30.9, "Mg_sv_GW and In_sv_GW at 900 eV": -0.3}}, {"distance_Å": 1.3, "all_electrons_eV": 30.0, "VASP_eV": {"Mg and In at 400 eV": 16.83, "Mg_pv and In_d at 500 eV": 24.43, "Mg_sv_GW and In_sv_GW at 900 eV": 30.12}, "error_in_%": {"Mg and In at 400 eV": -43.9, "Mg_pv and In_d at 500 eV": -18.6, "Mg_sv_GW and In_sv_GW at 900 eV": 0.4}}, {"distance_Å": 1.4, "all_electrons_eV": 20.87, "VASP_eV": {"Mg and In at 400 eV": 13.68, "Mg_pv and In_d at 500 eV": 19.44, "Mg_sv_GW and In_sv_GW at 900 eV": 21.01}, "error_in_%": {"Mg and In at 400 eV": -34.4, "Mg_pv and In_d at 500 eV": -6.9, "Mg_sv_GW and In_sv_GW at 900 eV": 0.7}}, {"distance_Å": 1.5, "all_electrons_eV": 14.79, "VASP_eV": {"Mg and In at 400 eV": 10.94, "Mg_pv and In_d at 500 eV": 14.97, "Mg_sv_GW and In_sv_GW at 900 eV": 14.88}, "error_in_%": {"Mg and In at 400 eV": -26.0, "Mg_pv and In_d at 500 eV": 1.2, "Mg_sv_GW and In_sv_GW at 900 eV": 0.6}}, {"distance_Å": 1.6, "all_electrons_eV": 10.59, "VASP_eV": {"Mg and In at 400 eV": 8.568, "Mg_pv and In_d at 500 eV": 11.09, "Mg_sv_GW and In_sv_GW at 900 eV": 10.63}, "error_in_%": {"Mg and In at 400 eV": -19.1, "Mg_pv and In_d at 500 eV": 4.7, "Mg_sv_GW and In_sv_GW at 900 eV": 0.4}}, {"distance_Å": 1.8, "all_electrons_eV": 5.413, "VASP_eV": {"Mg and In at 400 eV": 4.905, "Mg_pv and In_d at 500 eV": 5.607, "Mg_sv_GW and In_sv_GW at 900 eV": 5.415}, "error_in_%": {"Mg and In at 400 eV": -9.4, "Mg_pv and In_d at 500 eV": 3.6, "Mg_sv_GW and In_sv_GW at 900 eV": 0.0}}, {"distance_Å": 2.0, "all_electrons_eV": 2.577, "VASP_eV": {"Mg and In at 400 eV": 2.494, "Mg_pv and In_d at 500 eV": 2.628, "Mg_sv_GW and In_sv_GW at 900 eV": 2.575}}]}, "run_times": ["a free atom's levels in PySCF, in r²SCAN and then Hartree–Fock, to choose its frozen core, 2 runs (1 atoms): 2 to 3 s each on 16 vCPUs (AMD EPYC).", "all-electron runs of a free atom in PySCF: a search of its configurations in r²SCAN, and then LDA, PBE0, ωB97M-V, Hartree–Fock, MP2 and CCSD(T), 2 runs (1 atoms): 10 to 30 s each on 16 vCPUs (AMD EPYC, Intel Xeon).", "all-electron runs of the pair at each distance in PySCF: a search of its configurations in r²SCAN, and then LDA, PBE0, ωB97M-V, Hartree–Fock, MP2 and CCSD(T) (2 atoms): 2,446 s on 32 vCPUs (AMD EPYC).", "a search of the pair's configurations, in all-electron Hartree–Fock in PySCF (2 atoms): 590 s on 16 vCPUs (AMD EPYC).", "all-electron r²SCAN single points without spin in PySCF, of the pair and its atoms (2 atoms): 59 s on 16 vCPUs (AMD EPYC)."]}